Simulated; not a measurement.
{"material": "amorphous SiO₂/largely crystalline HfO₂ with an oxide layer of 75% Sr and 25% Zr", "family": "dipole layers between amorphous silica and largely crystalline hafnia", "design": {"dopant": "Sr", "codopant": "Zr", "share": 25}, "added_cations_1e14_per_cm2": {"Sr": 5.44, "Zr": 1.81}, "method": "Learned potentials made this structure. NEP89 quenched the two films, and PET-MAD relaxed them, and then, with every mass set to 25 u, melted the middle of the stack at 5000 K, held it at 3200 K for 4.5 ps, cooled it to 1400 K in 9 ps and then to 100 K, and relaxed it. r²SCAN at 500 eV (PAW, Γ point, dipole correction) then relaxed it for up to 12 steps, towards 0.12 eV/Å. Atoms tagged 0 stayed where the potentials put them, and those tagged 2 moved as one body. The undoped stacks' and crystalline oxides' values were calculated beforehand in the DFT code, with the same PAW files. A threshold shift is the vacuum step of a blank, which is the same stack with a layer of HfO₂, less this stack's.", "check_against_measurements": "This method missed its check: for six elements, differences between mean shifts were 0.32 V off, where 0.25 was allowed and predicting no change gives 0.44. That supports a large change's direction, and not its size. The other quantities are unchecked. Measured with Sr alone, in other stacks: the most negative of five caps of unknown dose (Kirsch et al., Applied Physics Letters, 2008), whose shifts were 0.25 to 0.6 V in size (Sivasubramani et al., VLSI Symposium 2007). No measured shift was compared for Zr.", "limits": "There is no silicon channel, gate metal or fixed charge, and the layer was put at the interface by hand. The potentials have no explicit long-range electrostatics. PET-MAD's energies favour large dipoles more than r²SCAN's do, so it probably exaggerates differences between layers. The slab's free faces can set its gap. The melt's height is fixed by an assumed volume for each oxide, which the added thickness mostly repeats.", "note": "This is one small glass. Its step scatters from glass to glass by 0.6 to 1.2 V, depending on the layer, so only the mean of many is a prediction. A state's shares are as the DFT code divides it among the atoms, and another division would give other shares.", "zero_of_the_shifts": "The blank only adds HfO₂ to HfO₂, which should shift nothing, yet its vacuum step lies 0.26 ± 0.05 V from that of the stack with no layer, for an unknown cause. So the zero of these shifts is unsure by about that much, and those from the blank were mostly more negative than the measured ones.", "threshold_shift_of_all_cells_V": {"mean": -1.057, "standard_error": 0.075, "cells": 128, "mean_from_the_stack_with_no_layer": -0.793}, "r2SCAN": {"vacuum_step_hafnia_less_silica_eV": -0.132, "slab_gap_eV": 3.683, "highest_filled_state_shares": {"Si": 0.0, "O": 0.95, "Hf": 0.04, "Sr": 0.01, "Zr": 0.0}, "lowest_empty_state_shares": {"Si": 0.26, "O": 0.68, "Hf": 0.01, "Sr": 0.04, "Zr": 0.01}, "threshold_shift_V": -1.484, "largest_force_left_eV_per_angstrom": 0.092, "dopants": {"Sr": {"effective_coordination_number": 5.28, "oxygen_bond_angstrom": 2.544, "share_of_its_oxygens_on_Si": 0.46, "share_of_its_oxygens_on_Hf": 0.62}, "Zr": {"effective_coordination_number": 5.23, "oxygen_bond_angstrom": 2.054, "share_of_its_oxygens_on_Si": 0.18, "share_of_its_oxygens_on_Hf": 0.82}}, "Si_O_Si_bridges": 43, "oxygens_on_one_Si": 10, "O_O_bonds": 0}, "structure_from_the_learned_potentials": {"cell_angstrom": [10.5, 10.5, 29.0], "elements": "Si O Si O O O O O O Si O O O O Si Si O Si O Si O O O O Si O Si Si O O Si O O Si Si Si O O O Si O Si O O O Si Si Si Si O O O O O O O O O O O Si Si O O Si O O Si O O O O Hf O O O O O O O O O O O Hf Hf Hf O Hf O O O O O Hf Hf O O Hf O Hf O O O Hf O O O O Hf Hf O O Hf O O O O Hf Hf O O Hf Hf O O Hf O O Hf O O O Hf Hf O O O Hf O Hf O Hf O O O Sr Sr O O O O O Sr O O Sr Zr Zr Sr Sr O", "tags": "111010101100101011100001100001100000100110101101111001101110001000011100111121222112111212221112212122221211222122212111211211122111122112212222111111111111111111", "positions_angstrom": [[6.18, 9.633, 10.783], [9.824, 1.095, 9.921], [1.553, 7.983, 13.263], [9.895, 1.526, 6.162], [5.243, 2.192, 12.75], [2.95, 8.216, 5.44], [0.76, 7.475, 14.618], [3.954, 6.67, 8.865], [7.387, 2.046, 11.043], [8.911, 1.477, 11.25], [7.539, 0.433, 5.394], [5.524, 9.154, 5.365], [0.536, 8.974, 12.4], [8.316, 4.594, 7.806], [9.414, 9.085, 12.392], [4.426, 3.384, 8.688], [1.562, 2.08, 13.489], [6.991, 5.376, 8.447], [1.576, 1.956, 10.715], [0.412, 2.685, 6.705], [1.203, 8.597, 7.351], [1.874, 0.763, 8.33], [1.94, 2.366, 6.289], [6.282, 6.766, 7.886], [9.102, 6.855, 10.367], [10.326, 4.081, 6.14], [7.068, 9.426, 5.835], [8.041, 10.284, 8.435], [0.317, 2.795, 8.334], [5.537, 8.409, 9.935], [0.972, 2.632, 12.114], [9.375, 7.399, 7.386], [2.1, 6.208, 6.934], [9.219, 7.242, 5.768], [4.06, 9.236, 6.095], [2.875, 1.327, 7.14], [1.431, 4.214, 11.968], [3.12, 4.274, 8.36], [8.546, 5.795, 5.443], [8.868, 3.575, 15.258], [6.406, 9.33, 12.337], [1.636, 7.568, 6.162], [8.64, 7.884, 11.544], [5.764, 4.244, 8.335], [7.788, 6.053, 9.797], [5.7, 1.986, 11.243], [8.265, 1.59, 6.271], [5.097, 7.747, 8.528], [1.118, 5.612, 11.207], [4.818, 2.951, 10.222], [7.563, 9.989, 9.933], [0.289, 7.352, 5.235], [3.415, 0.221, 6.096], [9.981, 5.724, 11.148], [2.952, 8.568, 13.672], [9.588, 9.929, 8.099], [5.687, 3.548, 18.451], [5.257, 0.47, 10.72], [8.959, 0.103, 12.129], [7.849, 1.303, 7.849], [10.303, 8.498, 8.149], [2.657, 5.803, 8.409], [1.634, 5.831, 9.69], [7.112, 9.356, 7.467], [8.732, 4.411, 6.262], [4.313, 8.902, 7.646], [8.168, 8.371, 5.234], [0.79, 1.594, 9.326], [9.834, 2.599, 11.992], [10.193, 7.814, 9.611], [4.19, 2.051, 7.785], [7.878, 3.098, 5.769], [0.776, 9.84, 18.348], [3.258, 1.616, 15.521], [0.803, 5.918, 20.114], [8.071, 3.799, 16.702], [0.742, 4.258, 23.765], [0.415, 3.105, 19.443], [4.243, 4.258, 23.765], [0.743, 9.507, 23.766], [9.495, 1.848, 21.756], [4.199, 1.197, 19.863], [4.275, 5.999, 19.994], [7.743, 9.506, 23.765], [7.581, 9.828, 18.027], [1.309, 1.797, 15.885], [5.929, 7.489, 19.575], [4.244, 9.506, 23.765], [2.598, 7.511, 19.614], [5.994, 9.824, 21.946], [5.992, 1.851, 21.756], [9.494, 9.823, 21.945], [7.89, 8.421, 19.503], [7.612, 3.507, 14.215], [0.957, 4.731, 18.367], [2.492, 8.356, 23.336], [4.24, 7.066, 23.703], [9.68, 4.94, 14.813], [9.494, 3.107, 23.338], [1.274, 3.694, 16.647], [4.244, 5.691, 22.235], [7.745, 4.257, 23.766], [7.746, 7.065, 23.706], [4.245, 1.817, 23.713], [9.556, 7.168, 19.586], [2.493, 4.576, 21.947], [1.881, 1.121, 17.872], [2.84, 3.746, 18.959], [9.494, 4.571, 21.943], [5.994, 3.106, 23.339], [9.494, 8.356, 23.337], [7.67, 0.61, 20.13], [0.743, 7.065, 23.71], [4.245, 0.444, 22.24], [2.488, 7.102, 21.752], [2.474, 8.855, 17.985], [0.744, 1.816, 23.711], [0.647, 10.221, 16.051], [7.59, 4.72, 18.377], [6.791, 9.058, 14.335], [2.495, 1.854, 21.758], [6.366, 0.929, 17.885], [9.423, 1.763, 19.676], [2.493, 3.108, 23.34], [0.75, 0.617, 20.129], [0.704, 8.458, 19.864], [2.309, 2.004, 19.645], [5.995, 4.574, 21.948], [5.994, 7.099, 21.754], [6.126, 1.934, 19.578], [7.934, 3.127, 19.584], [7.755, 5.944, 20.103], [9.882, 2.309, 15.344], [7.745, 0.441, 22.238], [0.743, 5.693, 22.236], [9.433, 0.441, 18.184], [4.266, 8.532, 19.98], [7.744, 1.815, 23.708], [0.745, 0.444, 22.239], [5.885, 8.726, 17.894], [7.746, 5.69, 22.236], [9.497, 7.099, 21.754], [5.993, 8.356, 23.336], [2.495, 9.828, 21.948], [9.952, 8.267, 17.654], [2.446, 6.167, 17.989], [5.477, 2.998, 15.177], [4.435, 7.475, 15.871], [5.195, 9.811, 15.125], [8.018, 9.42, 16.075], [4.169, 4.982, 16.079], [6.417, 7.208, 14.507], [9.545, 5.586, 18.218], [7.983, 5.696, 13.332], [8.905, 8.709, 13.873], [1.725, 6.651, 12.291], [3.648, 0.385, 13.425], [9.972, 8.728, 15.717], [4.241, 4.952, 18.07], [4.162, 0.008, 17.348], [1.525, 5.021, 14.664], [6.054, 6.093, 18.011]]}, "structure_after_r2SCAN": {"cell_angstrom": [10.5, 10.5, 29.0], "elements": "Si O Si O O O O O O Si O O O O Si Si O Si O Si O O O O Si O Si Si O O Si O O Si Si Si O O O Si O Si O O O Si Si Si Si O O O O O O O O O O O Si Si O O Si O O Si O O O O Hf O O O O O O O O O O O Hf Hf Hf O Hf O O O O O Hf Hf O O Hf O Hf O O O Hf O O O O Hf Hf O O Hf O O O O Hf Hf O O Hf Hf O O Hf O O Hf O O O Hf Hf O O O Hf O Hf O Hf O O O Sr Sr O O O O O Sr O O Sr Zr Zr Sr Sr O", "tags": "111010101100101011100001100001100000100110101101111001101110001000011100111121222112111212221112212122221211222122212111211211122111122112212222111111111111111111", "positions_angstrom": [[6.15, 9.651, 10.721], [9.804, 1.072, 9.9], [1.469, 8.023, 13.142], [9.895, 1.526, 6.162], [5.211, 2.116, 12.69], [2.95, 8.216, 5.44], [0.712, 7.51, 14.498], [3.954, 6.67, 8.865], [7.345, 2.043, 10.958], [8.861, 1.49, 11.21], [7.539, 0.433, 5.394], [5.524, 9.154, 5.365], [0.418, 8.98, 12.288], [8.316, 4.594, 7.806], [9.296, 9.088, 12.31], [4.426, 3.384, 8.688], [1.447, 2.127, 13.418], [6.977, 5.373, 8.428], [1.55, 1.946, 10.696], [0.412, 2.685, 6.705], [1.203, 8.597, 7.351], [1.874, 0.763, 8.33], [1.94, 2.366, 6.289], [6.266, 6.751, 7.825], [9.062, 6.864, 10.31], [10.326, 4.081, 6.14], [7.068, 9.426, 5.835], [8.041, 10.284, 8.435], [0.317, 2.795, 8.334], [5.556, 8.386, 9.902], [0.895, 2.676, 12.037], [9.375, 7.399, 7.386], [2.1, 6.208, 6.934], [9.219, 7.242, 5.768], [4.06, 9.236, 6.095], [2.875, 1.327, 7.14], [1.392, 4.236, 11.877], [3.12, 4.274, 8.36], [8.546, 5.795, 5.443], [8.739, 3.63, 14.99], [6.355, 9.382, 12.268], [1.636, 7.568, 6.162], [8.533, 7.926, 11.406], [5.764, 4.244, 8.335], [7.746, 6.055, 9.758], [5.674, 1.964, 11.188], [8.265, 1.59, 6.271], [5.1, 7.733, 8.507], [1.059, 5.636, 11.141], [4.786, 2.976, 10.22], [7.558, 9.994, 9.917], [0.289, 7.352, 5.235], [3.415, 0.221, 6.096], [9.928, 5.738, 11.096], [2.867, 8.635, 13.501], [9.588, 9.929, 8.099], [5.489, 3.612, 18.116], [5.231, 0.481, 10.574], [8.892, 0.135, 12.121], [7.849, 1.303, 7.849], [10.303, 8.498, 8.149], [2.657, 5.803, 8.409], [1.587, 5.842, 9.629], [7.112, 9.356, 7.467], [8.732, 4.411, 6.262], [4.313, 8.902, 7.646], [8.168, 8.371, 5.234], [0.769, 1.578, 9.315], [9.772, 2.65, 11.89], [10.202, 7.806, 9.595], [4.19, 2.051, 7.785], [7.878, 3.098, 5.769], [0.594, 9.904, 18.137], [3.122, 1.672, 15.383], [0.612, 5.985, 19.833], [7.876, 3.873, 16.406], [0.541, 4.32, 23.482], [0.223, 3.173, 19.175], [4.043, 4.32, 23.482], [0.542, 9.569, 23.483], [9.294, 1.911, 21.473], [4.012, 1.276, 19.575], [4.071, 6.058, 19.705], [7.542, 9.568, 23.482], [7.402, 9.931, 17.829], [1.148, 1.835, 15.673], [5.746, 7.549, 19.301], [4.044, 9.569, 23.482], [2.399, 7.56, 19.344], [5.793, 9.886, 21.663], [5.791, 1.913, 21.473], [9.294, 9.886, 21.662], [7.71, 8.495, 19.274], [7.489, 3.593, 13.936], [0.755, 4.798, 18.108], [2.292, 8.418, 23.053], [4.039, 7.128, 23.42], [9.584, 4.98, 14.578], [9.294, 3.169, 23.055], [1.092, 3.723, 16.433], [4.043, 5.754, 21.952], [7.545, 4.319, 23.483], [7.545, 7.127, 23.423], [4.044, 1.879, 23.43], [9.361, 7.233, 19.325], [2.292, 4.638, 21.664], [1.703, 1.165, 17.649], [2.652, 3.83, 18.711], [9.294, 4.633, 21.66], [5.793, 3.168, 23.056], [9.294, 8.418, 23.054], [7.465, 0.682, 19.828], [0.543, 7.127, 23.427], [4.044, 0.507, 21.957], [2.287, 7.164, 21.469], [2.266, 8.9, 17.724], [0.544, 1.878, 23.428], [0.494, 10.265, 15.811], [7.39, 4.8, 18.085], [6.646, 9.131, 14.274], [2.295, 1.916, 21.474], [6.186, 1.036, 17.594], [9.235, 1.848, 19.406], [2.293, 3.17, 23.057], [0.553, 0.696, 19.868], [0.517, 8.528, 19.644], [2.121, 2.09, 19.387], [5.794, 4.636, 21.664], [5.794, 7.162, 21.471], [5.932, 2.03, 19.288], [7.736, 3.204, 19.279], [7.546, 6.01, 19.813], [9.7, 2.332, 15.116], [7.544, 0.504, 21.955], [0.542, 5.756, 21.953], [9.272, 0.514, 17.93], [4.07, 8.585, 19.684], [7.543, 1.877, 23.425], [0.544, 0.506, 21.956], [5.737, 8.813, 17.645], [7.545, 5.753, 21.953], [9.296, 7.161, 21.471], [5.793, 8.419, 23.053], [2.294, 9.89, 21.665], [9.78, 8.306, 17.46], [2.233, 6.23, 17.688], [5.467, 2.975, 15.136], [4.142, 7.568, 15.608], [5.026, 9.896, 14.966], [7.917, 9.544, 15.882], [3.946, 5.037, 15.794], [6.236, 7.293, 14.435], [9.345, 5.644, 17.948], [7.802, 5.844, 13.241], [8.758, 8.591, 13.739], [1.683, 6.685, 12.189], [3.513, 0.467, 13.317], [9.848, 8.75, 15.543], [4.035, 5.024, 17.786], [3.975, 0.06, 17.174], [1.497, 5.059, 14.533], [5.847, 6.165, 17.726]]}, "run_times": ["melt and quench of 2 cells with the learned potential PET-MAD, 64 runs (162 atoms): 3,407 to 6,170 s each on 4 vCPUs (AMD EPYC).", "r²SCAN relaxation, 128 runs (162 atoms): 111 to 1,262 s each on 16 vCPUs (AMD EPYC, Intel Xeon).", "HSE06 single point, 4 runs (162 atoms): 439 to 702 s each on 16 vCPUs (AMD EPYC)."]}